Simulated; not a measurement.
{"formula": "Pu2H2TeSe", "space_group": "P-3m1", "property": "orbital make-up of the electronic states", "method": {"name": "r²SCAN, with Löwdin's projections of the states", "program": "our DFT code", "known_error": "In our tests on 61 crystals, our DFT code and VASP agreed within 0.05 eV on a centre and 1 point on a share nine times in ten, but another choice of orbitals often changes a share by 10 to 60% of itself, and typically moves a centre by 0.1 eV, or by 0.3 for an early metal's d and 0.7 for a metal's p."}, "notes": ["Our DFT code projects the states on free atoms' orbitals, made orthogonal by Löwdin's method, and our own script averages over energy, so counts and shares are approximate.", "A shell's centre is the mean energy of the middle 80% of its filled states, over all its element's atoms, and its marks are the means around their 10% and 90% points. Its count includes its share of the bonds, so a formally empty shell has one too.", "Energies are from the Fermi level, and states are counted down to −12 eV, or −17 for Pu 6d, Te 5s, Te 5p and Se 4p. A shell may have gaps between its marks, so its centre is a mean and needn't be a level. Weight in a distant band can pull a mark far out, and the centre too.", "In reality the 5f states of Pu are much changed by spin–orbit coupling and by correlation, which are left out, so their figures are only a rough guide.", "Densities of states are of both spins, and are converged to about 5%, except beside narrow peaks and in dips. Those at the Fermi level are averaged over about 0.1 eV, so beside a steep edge they take in its tail.", "The rest of the states lies in shells that aren't named, such as most elements' outer s, or in no orbital, as between the atoms. Most metals' empty p shells aren't projected on, so their neighbours' counts and shares take in part of that weight.", "The d shell of Pu is wide enough to take in part of the neighbours' states, so its weight in the filled states and at the Fermi level can be too high.", "These states are calculated without spin–orbit coupling, which would split Se 4p and Te 5p.", "The remaining notes are on the crystal's structure and ground state.", "A partly filled 5f shell has several states in r²SCAN, and a calculation can end in one that is up to 0.1 eV per atom above the lowest, with another gap and another ranking of the magnetic orders. In our tests, r²SCAN's volumes for metals with moments on plutonium ran from 6% too small to 10% too large.", "The ground state's moments on plutonium are the spins alone, without the orbital moments that spin–orbit coupling brings. The real moments on plutonium, and their order, may be quite different, and in many such metals they vanish.", "DFT can miss strong correlation in the 5f bands of plutonium, so the real states at the Fermi level may be quite different.", "r²SCAN can give a metal moments that are too large, or that the real one lacks, and can choose the wrong order."], "caution": "The crystal's structure or ground state is in some doubt; see the notes after the results.", "values": {"filled_shells": {"Pu 6d": {"electrons_per_atom": 2.2, "centre_eV": null, "lower_mark_eV": null, "upper_mark_eV": -1.7}, "Pu 5f": {"electrons_per_atom": 5.3, "centre_eV": -1.26, "lower_mark_eV": -2.4, "upper_mark_eV": -0.3}, "H 1s": {"electrons_per_atom": 1.0, "centre_eV": -3.84, "lower_mark_eV": -5.5, "upper_mark_eV": -2.3}, "Te 5s": {"electrons_per_atom": 1.5, "centre_eV": -11.15, "lower_mark_eV": -11.5, "upper_mark_eV": -10.2}, "Te 5p": {"electrons_per_atom": 4.2, "centre_eV": -2.62, "lower_mark_eV": -4.5, "upper_mark_eV": -1.4}, "Se 4p": {"electrons_per_atom": 4.3, "centre_eV": -3.54, "lower_mark_eV": -5.1, "upper_mark_eV": -2.3}}, "states_at_the_fermi_level_per_eV_per_atom": 0.35, "mean_states_per_eV_per_atom_in_ranges_from_the_fermi_level": {"−1.5 to 0 eV": 0.82, "−0.3 to 0 eV": 0.66, "0 to 0.3 eV": 0.87, "0 to 1.5 eV": 0.49}, "shares_at_the_fermi_level_percent": {"Pu 5f": 88, "Pu 6d": 5, "Te 5p": 4, "Se 4p": 2, "the rest": 1}, "states_at_the_fermi_level_per_eV_per_atom_of_its_element": {"Pu 6d": 0.053, "Pu 5f": 0.92, "H 1s": 0.005, "Te 5s": 0.002, "Te 5p": 0.079, "Se 4p": 0.043}}, "structure": {"cell": {"a": 4.006, "c": 8.281}, "sites": [["Pu", "2d", "1/3", "2/3", 0.2667], ["H", "2d", "1/3", "2/3", 0.7422], ["Te", "1a", 0, 0, 0], ["Se", "1b", 0, 0, 0.5]], "relaxed_in": "r²SCAN", "starting_structure": "a calculated one from the Alexandria database"}, "ground_state": {"method": "r²SCAN", "program": "our DFT code", "energy_above_hull_meV_per_atom": 12, "magnetic_order": "ferromagnetic", "kind_of_order_is_decided_in_this_method": false}, "notes_on_the_results": {"notes": ["Part of Pu 6d lies far down, among the s bands, which pull its lower mark down to −10.7 eV, and can pull its centre too, which comes out at −4.13 eV, so neither is given as a value.", "Within 1.5 eV of the Fermi level the density of states, per eV and atom and averaged over about 0.1 eV, is highest (1.55) at the lower end of that range. Within 1.5 eV of the Fermi level it is lowest (0.043) at +0.95 eV.", "The remaining notes are on the crystal's structure and ground state.", "The magnetic order is undecided, since an order that lay near or below parallel spins in rougher runs has no final run on this structure.", "A distortion to a lower symmetry strains the crystal by up to 0.3% and shifts atoms by up to 0.02 Å, which is averaged out in the structure that is given.", "Spin–orbit coupling takes the ground state's density of states at the Fermi level from 0.35 to 0.44 per eV per atom."]}, "run_times": {"this_property": ["Our DFT code, r²SCAN single point with density of states (24 atoms, 5×5×5 k-mesh, 720-point k-mesh for the density of states, spin-polarised): 20 min on 16 vCPUs (Intel Xeon)."]}}